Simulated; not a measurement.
{"material": "amorphous Fe₅₅B₂₅Al₂₀", "nominal_atomic_percent": {"Al": 20.0, "B": 25.0, "Fe": 55.0}, "how_its_cells_were_made": "The learned potential PET-OMat-S 1.0 cooled 4 melts of about 100 atoms (starting temperature 2500 to 2600 K) at 67 to 71 K/ps, with its pressure corrected to DFT's, to 45% of their starting temperature, and then to 300 K in a few ps. VASP, in r²SCAN at one k-point, with collinear spin from a ferromagnetic start, then relaxed each glass's atoms and volume at 0 K. So fast a quench leaves more disorder than a real glass has, and the composition may really crystallise or unmix.", "cell": "Number 1 of 4. One cell's values scatter about the glass's.", "atoms_in_the_cell": {"Al": 20, "B": 24, "Fe": 54}, "structure": {"method": "A learned potential's quench, relaxed in r²SCAN by VASP.", "cubic_cell_side_angstrom": 10.127, "positions_angstrom": {"Al": [[9.35, 6.33, 3.3], [1.08, 1.18, 9.27], [5.82, 6.62, 10.1], [1.91, 9.54, 0.86], [3.01, 1.21, 7.49], [2.78, 3.67, 1.74], [7.06, 5.3, 5.93], [0.88, 7.61, 4.94], [9.18, 1.88, 2.71], [7.98, 9.78, 8.46], [4.88, 4.34, 9.54], [7.61, 4.77, 0.54], [2.44, 9.36, 3.77], [1.88, 1.35, 5.33], [9.96, 4.03, 1.54], [0.3, 8.8, 8.6], [4.62, 9.83, 1.63], [7.13, 0.75, 1.6], [5.41, 1.22, 3.63], [9.32, 7.16, 0.95]], "B": [[4.34, 8.17, 4.22], [2.63, 7.55, 1.62], [8.68, 0.27, 5.95], [2.92, 1.46, 1.05], [5.36, 8.11, 5.65], [6.93, 5.23, 3.61], [0.43, 4.13, 5.36], [1.14, 5.35, 4.17], [8.05, 3.44, 8.62], [8.14, 9.32, 4.71], [0.39, 10.1, 2.47], [4.59, 4.57, 5.81], [2.59, 7.71, 8.1], [4.64, 2.25, 8.99], [7.59, 3.0, 5.61], [2.62, 9.35, 8.63], [8.68, 6.24, 7.34], [9.66, 2.79, 8.41], [0.7, 3.36, 9.61], [1.03, 1.29, 3.42], [6.16, 8.48, 8.98], [4.66, 3.14, 2.96], [1.55, 4.79, 0.11], [6.18, 1.84, 5.71]], "Fe": [[9.47, 9.82, 0.64], [7.64, 1.26, 4.37], [8.95, 3.99, 6.86], [3.65, 0.54, 9.64], [1.44, 7.05, 9.99], [9.79, 5.22, 9.15], [1.37, 5.73, 2.14], [4.55, 8.92, 7.66], [1.8, 9.23, 6.64], [1.21, 3.3, 7.28], [6.62, 2.6, 9.72], [6.96, 3.14, 2.34], [7.07, 8.61, 0.74], [5.42, 1.13, 7.46], [8.61, 8.94, 2.75], [2.29, 5.23, 5.92], [9.6, 5.84, 5.61], [8.22, 7.35, 9.0], [3.25, 7.49, 5.98], [4.74, 7.41, 2.2], [0.06, 0.83, 7.15], [8.9, 2.17, 0.13], [3.42, 4.49, 3.95], [7.12, 5.26, 8.36], [7.55, 7.36, 4.73], [7.89, 1.73, 7.21], [9.69, 2.19, 5.22], [0.84, 8.13, 2.44], [10.11, 9.93, 4.52], [3.43, 5.8, 0.79], [2.73, 2.99, 9.57], [6.63, 9.76, 6.05], [8.59, 4.04, 4.16], [3.65, 3.65, 7.45], [6.74, 7.54, 7.18], [2.64, 5.54, 8.56], [4.79, 6.05, 7.37], [0.79, 6.72, 7.39], [4.07, 2.49, 5.38], [4.86, 2.16, 1.16], [6.19, 8.96, 3.57], [1.04, 1.75, 1.46], [3.85, 8.15, 9.99], [4.21, 10.03, 5.41], [7.07, 6.74, 2.29], [9.06, 8.34, 6.48], [1.15, 3.36, 3.6], [5.9, 0.32, 9.58], [3.08, 1.67, 3.11], [5.2, 6.23, 4.53], [5.38, 4.93, 2.1], [6.06, 3.45, 7.24], [2.86, 6.79, 3.61], [5.96, 3.64, 4.49]]}}, "density": {"method": "The volume that VASP's r²SCAN gave after the learned potential's quench.", "known_error": "Against 31 measured amorphous metals it was 3% high on average, and its root-mean-square error in a change was 9%.", "g_per_cm3": 6.1}}